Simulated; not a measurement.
{"formula": "Pb2O3", "space_group": "P2_1/c", "property": "relaxed structure and ground state", "method": {"name": "revPBE", "program": "dft", "in_general": "The crystal is relaxed with density functional theory in a plane-wave PAW code, using revPBE, a GGA functional, with spin. DFT starts from a learned potential's guess (PET-MAD or PET-OMat) where that lies near the starting structure, and from the starting structure too where the guess goes far. A few collinear magnetic orders are tried wherever a moment survives, and the relaxation keeps the starting symmetry unless such an order lowers it. All this is at 0 K, for perfectly ordered crystals, without zero-point energy, spin–orbit coupling, a Hubbard U or long-range dispersion forces.", "caveats": ["Spin–orbit coupling, which is left out, may narrow or close this gap. In our tests on 186 insulators with lead, pooled over methods from PBE and r²SCAN to hybrids and G₀W₀, it took 0.3 eV off the gap in the median, and up to 1.4."]}, "structure": {"cell": {"a": 7.775, "b": 5.81, "c": 8.079, "beta": 112.43}, "sites": [["Pb", "4e", 0.0866, 0.2461, 0.1137], ["Pb", "4e", 0.3816, 0.7471, 0.841], ["O", "4e", 0.0637, 0.0675, 0.3579], ["O", "4e", 0.1891, 0.5909, 0.5508], ["O", "4e", 0.3657, 0.1298, 0.7561]], "relaxed_in": "revPBE", "starting_structure": "a calculated one from the Materials Project", "before_relaxation": {"space_group": "P2_1/c", "cell": {"a": 7.601, "b": 5.681, "c": 7.851, "beta": 112.93}, "sites": [["Pb", "4e", 0.0886, 0.2456, 0.1171], ["Pb", "4e", 0.3877, 0.7417, 0.8539], ["O", "4e", 0.0663, 0.0675, 0.3596], ["O", "4e", 0.1906, 0.5912, 0.5504], ["O", "4e", 0.3687, 0.1269, 0.7651]]}}, "values": {"volume_Å3_per_atom": 16.87, "density_g_per_cm3": 9.1, "formation_energy_eV_per_atom": -0.814, "band_gap_eV": 1.02, "least_direct_gap_eV": 1.15, "magnetic_order": "none"}, "notes_on_the_results": {"notes": ["Relaxed Pb₂O₃: space group P2_1/c, 20 atoms in the primitive cell, 16.87 Å³ per atom, 9.10 g/cm³", "Neighbours: Pb1 has 6 O at 2.16 to 2.30 Å [PbO₆ octahedron, angles 81 to 97°]. Pb2 has 4 O (3 at 2.32 to 2.47 and 1 at 2.82 Å) [PbO₄, with angles of 82 to 162°; 2 more O at 3.12 to 3.18 Å]. O1 has 3 Pb (1 at 2.26, 1 at 2.28 and 1 at 2.30 Å). O2 has 4 Pb (2 at 2.24, 1 at 2.43 and 1 at 2.82 Å). O3 has 3 Pb (1 at 2.16, 1 at 2.32 and 1 at 2.47 Å). The shortest Pb–Pb distance is 3.39 Å.", "Formation energy: −0.814 eV per atom, from fcc Pb (space group Fm-3m) and O₂ molecules.", "Magnetism: no moments survive from a start with parallel spins.", "Band gap (revPBE): 1.02 eV, indirect, from a point near k = (0.07, 0.18, −0.07) to the zone-boundary point k = (0.5, 0, 0). The least direct gap is 1.15 eV, at the zone-boundary point k = (0.5, 0, 0). Spin–orbit coupling, which is left out, may narrow or close this gap. In our tests on 186 insulators with lead, pooled over methods from PBE and r²SCAN to hybrids and G₀W₀, it took 0.3 eV off the gap in the median, and up to 1.4. Here k is in the reciprocal axes of the conventional cell."]}, "run_times": {"this_calculation": ["revPBE single point, 2 runs (20 atoms): 22 s (36 k-points, spin-polarised) and 27 s (120 k-points) on 4 vCPUs (AMD EPYC).", "revPBE relaxation (20 atoms, 36 k-points, 8 steps): 11 s on 16 vCPUs (Intel Xeon).", "revPBE single point with band energies (20 atoms, 36 k-points, bands at 77 k-points): 11 s on 16 vCPUs (Intel Xeon).", "revPBE single point with band energies, 2 runs (20 atoms, 36 k-points): 22 s (bands at 23 k-points) and 27 s (bands at 28 k-points) on 4 vCPUs (AMD EPYC).", "Together these used 12 vCPU-minutes."]}}